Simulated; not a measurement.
{"material": "amorphous SiO₂/largely crystalline HfO₂ with an oxide layer of 75% Mg and 25% Ca", "family": "dipole layers between amorphous silica and largely crystalline hafnia", "design": {"dopant": "Mg", "codopant": "Ca", "share": 25}, "added_cations_1e14_per_cm2": {"Ca": 1.81, "Mg": 5.44}, "method": "Learned potentials made this structure. NEP89 quenched the two films, and PET-MAD relaxed them, and then, with every mass set to 25 u, melted the middle of the stack at 5000 K, held it at 3200 K for 4.5 ps, cooled it to 1400 K in 9 ps and then to 100 K, and relaxed it. r²SCAN at 500 eV (PAW, Γ point, dipole correction) then relaxed it for up to 12 steps, towards 0.12 eV/Å. Atoms tagged 0 stayed where the potentials put them, and those tagged 2 moved as one body. The undoped stacks' and crystalline oxides' values were calculated beforehand in the DFT code, with the same PAW files. A threshold shift is the vacuum step of a blank, which is the same stack with a layer of HfO₂, less this stack's.", "check_against_measurements": "This method missed its check: for six elements, differences between mean shifts were 0.32 V off, where 0.25 was allowed and predicting no change gives 0.44. That supports a large change's direction, and not its size. The other quantities are unchecked. No measured shift was compared for Ca.", "limits": "There is no silicon channel, gate metal or fixed charge, and the layer was put at the interface by hand. The potentials have no explicit long-range electrostatics. PET-MAD's energies favour large dipoles more than r²SCAN's do, so it probably exaggerates differences between layers. The slab's free faces can set its gap. The melt's height is fixed by an assumed volume for each oxide, which the added thickness mostly repeats.", "note": "This is one small glass. Its step scatters from glass to glass by 0.6 to 1.2 V, depending on the layer, so only the mean of many is a prediction. A state's shares are as the DFT code divides it among the atoms, and another division would give other shares.", "zero_of_the_shifts": "The blank only adds HfO₂ to HfO₂, which should shift nothing, yet its vacuum step lies 0.26 ± 0.05 V from that of the stack with no layer, for an unknown cause. So the zero of these shifts is unsure by about that much, and those from the blank were mostly more negative than the measured ones.", "threshold_shift_of_all_cells_V": {"mean": -0.391, "standard_error": 0.074, "cells": 128, "mean_from_the_stack_with_no_layer": -0.126}, "r2SCAN": {"vacuum_step_hafnia_less_silica_eV": -1.72, "slab_gap_eV": 3.979, "highest_filled_state_shares": {"O": 0.95, "Si": 0.03, "Hf": 0.0, "Ca": 0.0, "Mg": 0.02}, "lowest_empty_state_shares": {"O": 0.38, "Si": 0.0, "Hf": 0.61, "Ca": 0.0, "Mg": 0.0}, "threshold_shift_V": 0.219, "largest_force_left_eV_per_angstrom": 0.106, "dopants": {"Ca": {"effective_coordination_number": 4.86, "oxygen_bond_angstrom": 2.408, "share_of_its_oxygens_on_Si": 0.91, "share_of_its_oxygens_on_Hf": 0.27}, "Mg": {"effective_coordination_number": 3.74, "oxygen_bond_angstrom": 1.982, "share_of_its_oxygens_on_Si": 0.82, "share_of_its_oxygens_on_Hf": 0.18}}, "Si_O_Si_bridges": 36, "oxygens_on_one_Si": 24, "O_O_bonds": 0}, "structure_from_the_learned_potentials": {"cell_angstrom": [10.5, 10.5, 28.0], "elements": "O Si O O O O Si O O O Si O O O Si O O Si O Si O Si O O O Si O Si Si O Si Si O O O O Si O O O O O Si O O O O O Si Si Si Si O O O O O O O O Si O O Si Si Si O O Si O Si O O Hf O Hf Hf Hf Hf O Hf O Hf Hf O O Hf O Hf O Hf O Hf O O Hf O O O Hf O Hf O O O O O O O O O O Hf O O O O O O O O O O O Hf Hf Hf O Hf O O Hf O O O O Hf O Hf O Hf O O O Ca O Mg O Ca Mg Mg Mg O Mg O Mg O O O O", "tags": "0101000010011010010001010111010000100011110111101101010110111110100100111122112212211212121122221111122122211221212221111222122111121211122221211111111111111111", "positions_angstrom": [[2.121, 7.28, 5.115], [6.529, 8.696, 9.795], [10.264, 1.556, 7.85], [7.223, 9.092, 15.459], [2.691, 8.242, 7.604], [8.355, 8.876, 6.669], [4.831, 10.38, 5.999], [0.05, 10.174, 5.889], [3.373, 0.663, 9.793], [6.27, 8.581, 8.237], [0.687, 0.964, 6.626], [10.001, 0.29, 11.258], [1.817, 5.11, 11.032], [10.127, 7.461, 5.486], [0.047, 7.285, 13.614], [0.096, 8.623, 7.902], [5.405, 4.219, 6.265], [6.18, 5.687, 9.947], [1.073, 3.748, 7.455], [0.381, 2.865, 8.609], [3.674, 9.359, 5.42], [9.079, 4.56, 10.373], [3.021, 3.514, 5.592], [9.95, 5.771, 13.936], [0.8, 4.905, 5.131], [2.809, 3.628, 15.725], [2.49, 7.334, 17.499], [5.781, 9.089, 16.045], [0.868, 6.426, 5.699], [7.482, 4.709, 10.045], [1.425, 3.586, 5.879], [3.498, 0.993, 8.221], [4.831, 1.484, 5.524], [4.603, 10.494, 7.591], [7.821, 9.597, 10.055], [6.742, 6.724, 6.508], [9.913, 8.779, 6.44], [4.023, 2.496, 7.823], [1.24, 2.346, 9.849], [9.838, 6.021, 10.429], [5.107, 9.162, 10.431], [9.621, 3.725, 11.645], [6.857, 8.356, 6.751], [5.306, 5.466, 11.313], [5.248, 7.362, 13.36], [9.551, 3.67, 9.074], [6.814, 7.164, 10.216], [1.055, 6.288, 7.317], [5.741, 5.909, 12.847], [8.378, 5.429, 14.163], [1.317, 7.613, 8.207], [1.653, 1.806, 14.127], [0.813, 2.128, 5.476], [0.326, 1.308, 14.951], [2.126, 0.716, 7.369], [7.169, 9.829, 12.693], [0.925, 7.288, 12.236], [6.137, 9.443, 5.755], [5.003, 0.792, 11.895], [1.464, 7.424, 9.768], [6.537, 0.792, 12.437], [8.119, 3.839, 14.358], [4.275, 2.933, 15.629], [5.452, 5.758, 6.878], [4.112, 10.284, 11.009], [3.242, 7.932, 6.087], [4.287, 6.706, 6.271], [2.819, 9.78, 11.804], [4.372, 2.923, 6.28], [5.309, 5.519, 8.485], [0.904, 6.369, 10.877], [7.434, 6.059, 12.947], [7.638, 2.102, 19.018], [8.115, 5.914, 17.418], [2.515, 3.4, 20.864], [4.266, 4.814, 21.35], [4.213, 6.102, 17.653], [9.549, 3.343, 18.694], [4.265, 10.061, 21.363], [6.02, 5.926, 21.07], [5.92, 8.64, 18.842], [9.514, 3.396, 20.868], [0.765, 4.811, 21.35], [2.637, 8.838, 18.761], [2.862, 0.932, 14.715], [2.515, 0.674, 21.067], [7.761, 0.803, 17.556], [4.264, 8.687, 22.835], [0.508, 0.891, 16.968], [7.762, 3.438, 22.823], [3.94, 0.922, 16.465], [2.11, 2.563, 16.796], [9.516, 2.145, 22.452], [2.515, 8.648, 20.88], [4.262, 3.442, 22.821], [0.766, 10.06, 21.363], [9.55, 4.609, 17.19], [6.504, 2.264, 16.743], [1.944, 3.441, 14.388], [9.402, 8.633, 18.713], [9.276, 8.235, 13.335], [7.767, 4.812, 21.353], [0.765, 6.246, 22.881], [7.811, 4.618, 19.153], [4.266, 1.003, 22.88], [6.013, 3.402, 20.866], [6.013, 8.649, 20.88], [2.78, 5.079, 16.413], [7.712, 9.912, 19.182], [0.766, 1.002, 22.882], [0.768, 3.44, 22.821], [9.497, 10.046, 17.256], [2.516, 7.393, 22.459], [4.107, 4.581, 19.095], [7.771, 6.246, 22.884], [9.515, 0.669, 21.072], [6.018, 0.674, 21.07], [0.871, 4.427, 19.2], [0.748, 1.868, 18.802], [1.128, 7.614, 14.776], [0.753, 9.431, 19.224], [9.517, 5.924, 21.066], [9.514, 8.645, 20.879], [4.266, 6.247, 22.879], [5.972, 3.331, 18.576], [7.764, 10.059, 21.365], [6.016, 2.15, 22.451], [9.888, 7.15, 17.533], [2.385, 3.088, 18.845], [5.39, 4.697, 13.865], [2.409, 10.395, 17.304], [2.516, 2.15, 22.449], [4.276, 9.885, 19.292], [2.514, 5.926, 21.065], [4.249, 2.128, 18.304], [5.397, 7.733, 16.909], [6.244, 3.237, 14.913], [7.766, 1.0, 22.885], [9.517, 7.392, 22.459], [0.766, 8.687, 22.835], [6.017, 7.395, 22.461], [4.381, 7.329, 19.197], [7.761, 8.686, 22.837], [5.857, 10.22, 17.31], [3.173, 8.525, 13.68], [6.48, 1.627, 13.868], [1.135, 3.459, 11.485], [4.485, 9.69, 15.318], [9.245, 2.003, 12.99], [8.615, 0.883, 10.069], [0.991, 6.582, 16.469], [8.888, 9.313, 11.757], [7.599, 7.45, 18.679], [1.384, 0.588, 11.026], [5.989, 4.949, 17.263], [7.282, 8.166, 13.773], [9.33, 2.025, 17.101], [7.521, 1.638, 11.481], [1.343, 1.844, 12.562], [7.84, 6.238, 15.462]]}, "structure_after_r2SCAN": {"cell_angstrom": [10.5, 10.5, 28.0], "elements": "O Si O O O O Si O O O Si O O O Si O O Si O Si O Si O O O Si O Si Si O Si Si O O O O Si O O O O O Si O O O O O Si Si Si Si O O O O O O O O Si O O Si Si Si O O Si O Si O O Hf O Hf Hf Hf Hf O Hf O Hf Hf O O Hf O Hf O Hf O Hf O O Hf O O O Hf O Hf O O O O O O O O O O Hf O O O O O O O O O O O Hf Hf Hf O Hf O O Hf O O O O Hf O Hf O Hf O O O Ca O Mg O Ca Mg Mg Mg O Mg O Mg O O O O", "tags": "0101000010011010010001010111010000100011110111101101010110111110100100111122112212211212121122221111122122211221212221111222122111121211122221211111111111111111", "positions_angstrom": [[2.121, 7.28, 5.115], [6.393, 8.71, 9.808], [10.264, 1.556, 7.85], [6.856, 8.991, 15.395], [2.691, 8.242, 7.604], [8.355, 8.876, 6.669], [4.831, 10.38, 5.999], [0.05, 10.174, 5.889], [3.31, 0.69, 9.779], [6.27, 8.581, 8.237], [0.687, 0.964, 6.626], [9.795, 0.359, 11.306], [1.722, 5.181, 11.195], [10.127, 7.461, 5.486], [-0.227, 7.27, 13.616], [0.096, 8.623, 7.902], [5.405, 4.219, 6.265], [6.113, 5.695, 9.947], [1.073, 3.748, 7.455], [0.381, 2.865, 8.609], [3.674, 9.359, 5.42], [9.028, 4.585, 10.321], [3.021, 3.514, 5.592], [9.66, 5.753, 13.892], [0.8, 4.905, 5.131], [2.529, 3.661, 15.76], [2.124, 7.376, 17.555], [5.438, 9.102, 16.014], [0.868, 6.426, 5.699], [7.439, 4.755, 10.006], [1.425, 3.586, 5.879], [3.498, 0.993, 8.221], [4.831, 1.484, 5.524], [4.603, 10.494, 7.591], [7.653, 9.643, 10.107], [6.742, 6.724, 6.508], [9.913, 8.779, 6.44], [4.023, 2.496, 7.823], [1.193, 2.378, 9.889], [9.783, 6.043, 10.381], [4.951, 9.174, 10.397], [9.506, 3.746, 11.61], [6.857, 8.356, 6.751], [5.179, 5.377, 11.246], [4.918, 7.29, 13.274], [9.539, 3.688, 9.046], [6.662, 7.19, 10.286], [1.055, 6.288, 7.317], [5.469, 5.85, 12.794], [8.095, 5.408, 14.154], [1.317, 7.613, 8.207], [1.382, 1.863, 14.154], [0.813, 2.128, 5.476], [0.044, 1.381, 14.971], [2.126, 0.716, 7.369], [6.937, 9.82, 12.702], [0.697, 7.361, 12.255], [6.137, 9.443, 5.755], [4.783, 0.767, 11.949], [1.443, 7.414, 9.778], [6.304, 0.783, 12.508], [7.834, 3.815, 14.315], [3.994, 2.966, 15.662], [5.452, 5.758, 6.878], [3.942, 10.272, 11.001], [3.242, 7.932, 6.087], [4.287, 6.706, 6.271], [2.617, 9.779, 11.754], [4.372, 2.923, 6.28], [5.309, 5.519, 8.485], [0.81, 6.42, 10.905], [7.148, 6.052, 12.956], [7.31, 2.189, 19.072], [7.768, 5.985, 17.444], [2.168, 3.475, 20.875], [3.919, 4.889, 21.361], [3.875, 6.18, 17.706], [9.23, 3.433, 18.711], [3.918, 10.136, 21.374], [5.673, 6.001, 21.081], [5.574, 8.728, 18.842], [9.167, 3.471, 20.879], [0.418, 4.886, 21.361], [2.284, 8.908, 18.773], [2.584, 0.985, 14.734], [2.168, 0.749, 21.078], [7.435, 0.913, 17.603], [3.917, 8.762, 22.846], [0.176, 0.965, 16.994], [7.414, 3.514, 22.834], [3.611, 0.929, 16.472], [1.804, 2.592, 16.809], [9.169, 2.22, 22.463], [2.168, 8.723, 20.891], [3.915, 3.517, 22.832], [0.419, 10.135, 21.374], [9.228, 4.697, 17.214], [6.23, 2.395, 16.787], [1.672, 3.494, 14.415], [9.049, 8.721, 18.717], [9.004, 8.216, 13.343], [7.42, 4.887, 21.364], [0.418, 6.321, 22.892], [7.491, 4.708, 19.173], [3.919, 1.078, 22.891], [5.666, 3.477, 20.877], [5.666, 8.724, 20.891], [2.488, 5.093, 16.489], [7.353, 10.003, 19.202], [0.419, 1.077, 22.893], [0.421, 3.515, 22.832], [9.139, 10.13, 17.267], [2.169, 7.468, 22.47], [3.774, 4.654, 19.144], [7.424, 6.321, 22.895], [9.168, 0.744, 21.083], [5.67, 0.749, 21.081], [0.542, 4.519, 19.213], [0.435, 1.955, 18.819], [0.827, 7.57, 14.804], [0.405, 9.512, 19.233], [9.17, 5.999, 21.077], [9.167, 8.72, 20.89], [3.918, 6.322, 22.89], [5.636, 3.418, 18.598], [7.417, 10.134, 21.376], [5.669, 2.225, 22.462], [9.537, 7.233, 17.562], [2.064, 3.182, 18.845], [5.099, 4.634, 13.8], [2.059, 10.437, 17.305], [2.169, 2.225, 22.46], [3.936, 9.973, 19.278], [2.167, 6.001, 21.076], [3.928, 2.208, 18.31], [5.038, 7.792, 16.945], [5.956, 3.224, 14.901], [7.419, 1.076, 22.896], [9.17, 7.467, 22.47], [0.419, 8.762, 22.846], [5.67, 7.47, 22.472], [4.041, 7.413, 19.238], [7.414, 8.761, 22.848], [5.561, 10.283, 17.24], [2.859, 8.44, 13.598], [6.199, 1.555, 13.973], [1.032, 3.495, 11.51], [4.112, 9.665, 15.315], [9.043, 2.096, 13.004], [8.385, 0.946, 10.15], [0.636, 6.614, 16.53], [8.698, 9.365, 11.806], [7.25, 7.548, 18.68], [1.187, 0.62, 11.051], [5.653, 5.06, 17.336], [6.972, 8.122, 13.703], [9.015, 2.109, 17.133], [7.283, 1.679, 11.586], [1.114, 1.872, 12.59], [7.541, 6.176, 15.466]]}, "run_times": ["melt and quench of 2 cells with the learned potential PET-MAD, 64 runs (160 atoms): 2,763 to 6,867 s each on 4 vCPUs (AMD EPYC).", "r²SCAN relaxation, 128 runs (160 atoms): 96 to 1,149 s each on 16 vCPUs (AMD EPYC, Intel Xeon).", "HSE06 single point, 4 runs (160 atoms): 396 to 776 s each on 16 vCPUs (AMD EPYC, Intel Xeon)."]}